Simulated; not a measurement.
{"formula": "IrZnIn", "space_group": "Pmmm", "property": "electric field gradients and quadrupole couplings", "method": {"name": "r²SCAN", "program": "dft", "known_error": "These runs use's own PAW data, which differ from the ground state's."}, "notes": ["The gradients are for atoms at rest. Vzz is the tensor's principal value of largest size. A coupling is the size of eQVzz/h, for the isotope's tabulated quadrupole moment Q (Stone, IAEA, INDC(NDS)-0833, 2021).", "Spin–orbit coupling is left out, which can move the gradients at and beside Ir and In. In our tests it moved some heavy elements' by next to nothing, and Bi's in Bi₂Se₃ by over half."], "caution": "Some of these results are doubtful; see the notes after them.", "values": {"sites": {"Ir": {"Vzz_1e21_V_per_m2": -15.1, "asymmetry": 0.03, "Vzz_axis": "along a", "isotope": "191Ir", "quadrupole_coupling_size_MHz": 298, "highest_NQR_line_MHz": 149}, "Zn": {"Vzz_1e21_V_per_m2": 12.4, "asymmetry": 0.55, "isotope": "67Zn", "quadrupole_coupling_size_MHz": 36.5, "highest_NQR_line_MHz": 10.4}, "In": {"Vzz_1e21_V_per_m2": 34.2, "asymmetry": 0.5, "isotope": "115In", "quadrupole_coupling_size_MHz": 638, "highest_NQR_line_MHz": 104}}}, "structure": {"cell": {"a": 2.915, "b": 4.261, "c": 4.585}, "sites": [["Ir", "1a", 0, 0, 0], ["Zn", "1f", 0.5, 0.5, 0], ["In", "1d", 0.5, 0, 0.5]], "relaxed_in": "r²SCAN", "starting_structure": "a calculated one from the Alexandria database"}, "ground_state": {"method": "r²SCAN", "program": "dft", "energy_above_hull_meV_per_atom": 9, "magnetic_order": "none"}, "notes_on_the_results": {"notes": ["By Löwdin's projections in the DFT code, Ir's d orbitals hold 8.39 electrons, and dxy + dx²−y² − (dxz + dyz)/2 − dz² is +0.11, with z along the axis of Vzz. These counts move charge from anions to cations, so they compare only between sites with like neighbours, and to about 0.03 electron. A positive imbalance makes Vzz more positive, but uneven p orbitals, which aren't counted, often outweigh it.", "The gradient at Ir is less sure than the known error says.", "At Zn and In, a coarser mesh of k-points may change the gradient by up to a quarter, or by 0.04 × 10²¹ V/m² where it is small."]}, "run_times": {"this_property": ["r²SCAN single point with electric field gradients (3 atoms, 16,796 k-points): 2.4 min on 4 vCPUs (Intel Xeon).", "r²SCAN single point with electric field gradients on a coarser k-mesh as a check (3 atoms, 6,760 k-points): 15 s on 4 vCPUs (AMD EPYC).", "r²SCAN single point (3 atoms, 3,520 k-points): 23 s on 4 vCPUs (AMD EPYC).", "Together these used 12 vCPU-minutes."]}}